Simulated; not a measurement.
{"formula": "MgZn2Se3", "space_group": "Cc", "property": "Pockels effect", "method": {"name": "r²SCAN perturbation theory for χ⁽²⁾, the Raman tensors, the Born charges and the vibrations at Γ, in a clamped cell at 0 K and at low optical frequency", "program": "The DFT code, with our own scripts for combining those by Veithen, Gonze and Ghosez's formula", "known_error": "In our tests on ten bulk crystals with gaps over 1.5 eV in r²SCAN, a main entry was typically 16% from the measured one and 0.6 to 1.3 times it, but three or four times off against films of AlN and GaN, and other entries were rougher."}, "notes": ["r is in Voigt's notation, with x along a, y along b and z normal to both. Symmetry gives the entries that aren't listed, and all change sign in the inverted crystal.", "Each largest value is over all polarisations of the light and directions of the field. The field's sense, which isn't given, is the one that makes r positive, and its parts' signs follow that.", "A field E changes the refractive index n by −n³rE/2.", "The electrons' and the ions' parts are given for the six largest entries only.", "The remaining notes are on the crystal's structure and ground state.", "The gap in r²SCAN is typically 20 to 30% too narrow, by our tests."], "values": {"largest_r_pm_per_V": 2.23, "largest_n3r_pm_per_V": 29.5, "largest_n3r_over_the_permittivity_along_the_field_pm_per_V": 3.46, "of_the_largest_r": {"light_polarised": "along z", "field": "along z", "electrons_part_pm_per_V": 2.16, "ions_part_pm_per_V": 0.07, "clamped_permittivity_along_the_field": 8.53, "vibrations_that_give_most": [{"frequency_cm-1": 288, "part_pm_per_V": -0.16, "kinetic_energy": "81% on Mg and 18% on Se"}, {"frequency_cm-1": 82, "part_pm_per_V": 0.09, "kinetic_energy": "55% on Se, 32% on Zn and 13% on Mg"}, {"frequency_cm-1": 196, "part_pm_per_V": 0.05, "kinetic_energy": "50% on Se and 50% on Zn"}]}, "r_pm_per_V": {"r33": 2.23, "r62": 1.5, "r11": -1.47, "r21": 1.46, "r42": -1.09, "r23": -1.06, "r51": -1.04, "r13": -0.98, "r31": -0.01, "r53": -0.01}, "electrons_parts_pm_per_V": {"r33": 2.16, "r62": 1.46, "r11": -1.45, "r21": 1.47, "r42": -1.04, "r23": -1.06}, "ions_parts_pm_per_V": {"r33": 0.07, "r62": 0.04, "r11": -0.02, "r21": -0.01, "r42": -0.05, "r23": -0.01}, "refractive_indices_for_light_polarised": {"along b": 2.354, "at θ = 73° from z and φ = 0° from x": 2.355, "at θ = 17° from z and φ = 180° from x": 2.365}}, "structure": {"cell": {"a": 7.051, "b": 12.238, "c": 7.042, "beta": 109.34}, "sites": [["Mg", "4a", 0, 0.0856, 0], ["Zn", "4a", 0.0007, 0.2527, 0.5005], ["Zn", "4a", 0.0019, 0.4172, 0.0005], ["Se", "4a", 0.37, 0.411, 0.1162], ["Se", "4a", 0.3714, 0.2432, 0.629], ["Se", "4a", 0.3861, 0.0824, 0.1296]], "relaxed_in": "r²SCAN", "starting_structure": "a calculated one from the Alexandria database"}, "ground_state": {"method": "r²SCAN", "program": "dft", "energy_above_hull_meV_per_atom": 13, "magnetic_order": "none"}, "notes_on_the_results": {"notes": ["The electrons' response keeps r²SCAN's own gap, which is about 2.3 eV on its k-mesh, though a mesh can miss the band edges. The cell is clamped, as above its acoustic resonances, so the part that a piezoelectric strain adds is left out.", "The product n³r is largest for about the same light and field as r.", "The ratio of n³r to the clamped permittivity along the field is largest for about the same light and field as r."]}, "run_times": {"this_property": ["r²SCAN DFPT Raman tensors and χ⁽²⁾ with their ground state (12 atoms, 4×4×4 k-mesh, 6×6×6 k-mesh for the density and further k-points of its own for the field's response): 12 min on 16 vCPUs (Intel Xeon).", "r²SCAN DFPT Γ-point phonons, permittivity and Born charges with their ground state (12 atoms, 60 k-points, 5×5×5 k-mesh for the density and further k-points of its own for the field's response): 1.8 min on 16 vCPUs (AMD EPYC).", "Together these used 3.7 vCPU-hours."]}}